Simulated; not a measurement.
{"formula": "KYMgSe3", "space_group": "Cmcm", "property": "refractive index and optical absorption", "method": {"name": "r²SCAN+rVV10 by independent particles, moved to HSE06's gap, without excitons, local fields, phonons or spin–orbit coupling", "program": "dft", "known_error": "In our tests on 54 crystals with direct gaps over 1.2 eV, it missed the refractive index measured below the gap by 3% on average, while Abbe numbers were about a quarter too high, and absorption near the edge was often only half the measured."}, "notes": ["The onsets share the error of HSE06's gap. In our tests on 150 semiconductors to which it gave 1 to 4 eV, HSE06 missed the measured gap by 0.3 eV on average, and was up to about 1 eV too narrow in ionic ones.", "Coordinates of k are in the reciprocal axes of the conventional cell.", "The remaining notes are on the crystal's structure and ground state.", "The gap in r²SCAN+rVV10 is typically 20 to 30% too narrow, by our tests."], "caution": "Some of these results are doubtful; see the notes after them.", "values": {"refractive_index_at_long_wavelengths": 2.21, "electronic_permittivity": 4.9, "refractive_index_at_589_nm": 2.33, "refractive_index_at_589_nm_by_polarisation": {"along a": 2.39, "along b": 2.26, "along c": 2.35}, "birefringence_at_long_wavelengths": 0.101, "birefringence_at_589_nm": 0.133, "abbe_number": 13, "onset_of_direct_absorption_at_1_per_μm_eV": 3.43, "onset_above_band_gap_eV": 0.15, "onset_of_direct_absorption_at_10_per_μm_eV": 3.81, "direct_absorption_at_589_nm_per_μm": 0, "efficiency_of_an_ideal_solar_cell_0.5_μm_thick_by_direct_absorption_percent": 1.5}, "structure": {"cell": {"a": 4.199, "b": 14.478, "c": 11.082}, "sites": [["K", "4c", 0, 0.2558, 0.25], ["Y", "4a", 0, 0, 0], ["Mg", "4c", 0, 0.537, 0.25], ["Se", "4c", 0, 0.9338, 0.25], ["Se", "8f", 0, 0.3714, 0.5576]], "relaxed_in": "r²SCAN+rVV10", "starting_structure": "a calculated one from the Alexandria database"}, "ground_state": {"method": "r²SCAN+rVV10", "program": "dft", "energy_above_hull_meV_per_atom": 67, "magnetic_order": "none"}, "notes_on_the_results": {"notes": ["Every transition is moved up by 0.49 eV, which makes the least direct gap 3.36 eV, as in HSE06. The band gap in HSE06 is 3.27 eV, and without phonons nothing is absorbed between the two.", "The transition across r²SCAN+rVV10's least direct gap, at the zone-boundary point k = (0, 1, 0), is weak: its Kane energy 2|p|²/m is 0.06 eV, as a mean over polarisations (0.00 along a, 0.00 along b and 0.19 along c). The first transition at that point whose mean Kane energy is 1 eV or more lies 0.06 eV higher.", "Some polarisation reaches 1 per μm at 3.40 eV, and at 3.64 eV all of them do, a spread of 0.23 eV. By axis, it is first reached at 3.40 eV along a, 3.64 eV along b and 3.61 eV along c.", "Up to 10 eV, the mean ε₂, smoothed by 0.1 eV, has peaks of 7.1 at 4.6 eV and 8.5 at 6.6 eV.", "Spin–orbit coupling, which is left out, narrows the least direct gap by 0.11 eV, and may move the onsets by as much."]}, "run_times": {"this_property": ["HSE06 single point with band energies (12 atoms, 24 k-points, bands at 4 k-points): 28 s on 16 vCPUs (Intel Xeon).", "r²SCAN+rVV10 single point with independent-particle optics (12 atoms, 81 k-points, 149 bands, k·p interpolation between the k-points): 2.0 min on 4 vCPUs (Intel Xeon).", "r²SCAN+rVV10 single point with independent-particle optics (12 atoms, 81 k-points, 1 k-point for the optics, 36 empty bands): 50 s on 4 vCPUs (Intel Xeon).", "Together these used 19 vCPU-minutes."]}}